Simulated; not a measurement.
{"subject": "Diffusion of one Ru adatom on Ta(110) with Sb in a quarter of its top layer", "series": ["Adatoms on Ta(110) with Sb in a quarter of its top layer, in which the adatom changes", "Ru adatoms on Ta(110), with a solute in a quarter of its top layer, in which the solute changes"], "substrate": "The cell has Ta₆₀Sb₄ and one adatom, in 11.41 × 11.41 Å at 109°, and is 22.5 Å high. It was cut from the bcc crystal (a = 3.294 Å in r²SCAN+rVV10), with close-packed rows along x, and its lowest 32 atoms are held. The added element's arrangement is a chosen model, p(2×2), and wasn't compared with others, such as mixed, clustered or misfitted ones. The clean slab was relaxed in each semilocal method, also from one random shake, which found nothing lower by over 0.02 eV. The lowest site's slab was also relaxed without its adatom. That found nothing lower in PBEsol. It ended under that clean slab, by 0.07 eV in r²SCAN+rVV10 (with atoms moved by up to 0.6 Å) and 0.13 eV in RPBE (with atoms moved by up to 0.7 Å). So there adsorption energies count from that reconstructed layer, which this cell's size may select, and whose arrangement the site may or may not share. The clean surface's other values, the changes from it and the names of places are of the first structure. No other reconstruction was tried, whatever the real face does.", "method": {"r²SCAN+rVV10": "Plane-wave PAW in the DFT code, with a cutoff of 450 eV (the middle of a smooth one), 3 × 3 k-points centred on Γ, Gaussian smearing of 0.15 eV extrapolated to zero, and a dipole correction. Spin is collinear, with a free moment. Each site and saddle is converged to 0.03 eV/Å on DFT's own forces, and each saddle's DFT curvature along its path is negative or nearly zero, unless a doubt says otherwise. Forces had an SCF tolerance of 1e-6 eV an atom, which is looser than the default. Each energy had the default, and the program's search for lower electronic states.", "PBEsol": "Converged in the same way at its own lattice constant (-0.4%), with a cutoff of 420 eV. Its points began at r²SCAN+rVV10's, and it had no search of its own for other sites or paths.", "RPBE": "Converged in the same way at its own lattice constant (+1.4%), with a cutoff of 420 eV. Its points began at r²SCAN+rVV10's, and it had no search of its own for other sites or paths.", "search": "The learned potential PET-MAD-S v1.6.0 and then PET-OMat-S v1.0.0, corrected to this case's 96 r²SCAN+rVV10 points, proposed the structures. From 13 unlike places it found 4 sites and traced 26 paths between sites, and 9 exchanges with one surface atom, of which DFT followed the lowest if it came within about 0.6 eV of the hops. Every energy here is DFT's, but which sites a saddle joins, and the stability of each point in other directions, rest on that corrected potential.", "left_out": "The energies have no zero-point or thermal part, and no spin–orbit coupling. The cell is neutral, and the surface has no defects but those named."}, "known_errors": ["No measurement on a strained, capped, alloyed or partly covered metal was compared. Against 87 measured barriers on flat faces, mostly of metals, r²SCAN+rVV10's median error is 26% (0.08 eV), more often too high than too low, which misses our mark of 20%. Between cases that share an adatom or a substrate and differ by over 0.1 eV, it has the right order in 169 of 186 pairs, with a mean error of 47% of the mean difference. The measurements have errors too, and those of different laboratories sometimes differ severalfold. On the 67 that all three have, the median errors are 25% in r²SCAN+rVV10, 26% in PBEsol and 19% in RPBE.", "Against 26 measured adsorption energies of metal atoms, nearly all on metals, r²SCAN+rVV10's median error is 26% (0.53 eV; always guessing the measured median gives 15%), and it binds too strongly in 21. That misses our mark of 10%.", "A harder search from other starts, begun on another potential, was made for 24 random cases of this sort. It changed none of 31 barriers by over 0.03 eV, and 2 more had a value in only one of the searches. Rearranged structures are only met by chance, and it met one over 0.1 eV below the usual search's lowest in 1 of those cases. In one its lowest site was 1.6 eV (20%) higher.", "In 15 random cases on flat metals, two more layers with a finer k-mesh and more vacuum changed barriers by a mean of 0.01 eV (2% of their mean size) and at most 0.03 eV, and adsorption energies by a mean of 0.04 eV (1% or less of their mean size) and at most 0.14 eV. In 1 case the larger cell gave no barrier. In one more the two cells' lowest sites were unlike structures, 2.8 eV apart.", "In 11 random cases on flat metals, a wider cell changed barriers by a mean of 0.01 eV (3% of their mean size) and at most 0.07 eV, and adsorption energies by a mean of 0.04 eV (1% of their mean size) and at most 0.11 eV. In one more the two cells' lowest sites were unlike structures, 1.1 eV apart."], "meanings": "An adsorption energy is from the clean slab and the free atom, and is negative where the atom binds. A barrier for hopping is the highest saddle on the lowest route that was found from the adatom's lowest site to a copy of it, less that site's energy. A structure counts as rearranged, and not as a site, if an atom of the slab has left its place, or if the adatom lies over 2 Å below where it would touch the slab from above (by covalent radii). In an exchange the adatom takes a surface atom's place, and that atom becomes the adatom. Its barrier also counts from the lowest site.", "doubts": ["Some of these results are doubtful; see the notes after them."], "energies_eV": {"barrier for hopping, in the easiest direction": {"r²SCAN+rVV10": 1.086, "PBEsol": 1.098, "RPBE": 1.012}, "barrier for exchange with a surface atom": {"r²SCAN+rVV10": 0.686, "PBEsol": 0.662, "RPBE": 0.583}, "adsorption energy": {"r²SCAN+rVV10": -6.19, "PBEsol": -7.161, "RPBE": -5.798}, "energy after an exchange, from the adatom's lowest site": {"r²SCAN+rVV10": -1.639}, "adsorption energy in the rearranged structure": {"r²SCAN+rVV10": -7.035}}, "agreement_between_methods": ["The barrier for hopping spans 0.086 eV among these 3 methods, or 8% of their mean size.", "The adsorption energy spans 1.363 eV among these 3 methods, or 21% of their mean size.", "Of the easiest hop and exchange, exchange is lower in r²SCAN+rVV10, PBEsol and RPBE.", "They agree on the sign of each energy that more than one of them gives."], "rates_per_second": {"about": "At 25, 100, 250 and 400 °C, for crossing one copy of that saddle from the site that its barrier counts from, by transition-state theory with no tunnelling or recrossing. Every method takes r²SCAN+rVV10's prefactors, which treat the adatom alone, on a held slab, as a quantum harmonic oscillator. The prefactors haven't been checked against measurements, and an error of 0.1 eV in a barrier changes a rate 49-fold at 25 °C and 5.6-fold at 400 °C.", "hopping, in the easiest direction": {"prefactor": "2.9e12, 2.8e12, 2.8e12, 2.8e12 (from vibrations of 3.0, 3.7 and 7.0 THz at the site, and 4.6 and 6.0 THz across the saddle)", "r²SCAN+rVV10": "1.3e-6, 6.1e-3, 9.8e1, 2.1e4", "PBEsol": "7.9e-7, 4.2e-3, 7.5e1, 1.7e4", "RPBE": "2.2e-5, 6.1e-2, 5.0e2, 7.5e4", "fastest_over_slowest": "28, 15, 6.7, 4.4"}, "exchange with a surface atom": {"prefactor": "2.9e12, 2.8e12, 2.8e12, 2.8e12 (assumed to be that for hopping in the easiest direction, so these rates may be tenfold off or more)", "r²SCAN+rVV10": "7.2e0, 1.5e3, 7.0e5, 2.1e7", "PBEsol": "1.8e1, 3.3e3, 1.2e6, 3.1e7", "RPBE": "4.0e2, 3.8e4, 6.8e6, 1.2e8", "fastest_over_slowest": "55, 25, 9.8, 5.9"}}, "routes_in_r²SCAN+rVV10": {"barrier for hopping, in the easiest direction": "Routes of this height span the whole plane. On the corrected potential one of them has 5 moves, of 0.1, 2.2, 0.3, 2.8 and 0.7 Å, and advances by (-5.7, 0.0) Å. A move of under 0.3 Å is the surface's own rearrangement, such as a dimer's flip.", "barrier for exchange with a surface atom": "On the corrected potential the Sb atom that is pushed out ends 3.1 Å from where the adatom was."}, "sites_and_saddles_in_r²SCAN+rVV10": {"lowest site": {"place": "a threefold site", "nearest_neighbours_A": "1 Ta at 2.43, 1 Ta at 2.44, 1 Ta at 2.49", "height_over_the_clean_slab's_outermost_atom_A": 1.35, "most_displaced_atom_of_the_slab": "Sb, by 0.69 Å", "adatom's_Bader_charge_e": -0.87, "adatom's_Hirshfeld_moment_muB": 0.0, "atoms_around_the_adatom_A": "Ru 0.00 0.00 0.00; Ta 1.35 1.05 -1.72; Ta -1.56 0.94 -1.62; Ta -0.50 -1.70 -1.76; Sb 2.38 -1.73 -1.41; Sb -3.40 -1.60 -1.42; Ta 0.61 -0.39 -4.01"}, "saddle of the hop": {"energy_over_the_lowest_site_eV": 1.086, "nearest_neighbours_A": "1 Ta at 2.29, 1 Sb at 2.57, 1 Ta at 2.59", "height_over_the_clean_slab's_outermost_atom_A": 1.16, "most_displaced_atom_of_the_slab": "Sb, by 1.18 Å, with its neighbours 1 Ta at 2.76, 1 Ta at 2.79, 1 Ta at 2.82, 1 Ta at 2.97, 1 Ta at 3.11, 1 Ta at 3.24 Å", "adatom's_Bader_charge_e": -0.69, "adatom's_Hirshfeld_moment_muB": 0.26, "cell's_moment_muB": 0.37, "adatom's_rough_share_of_the_motion_along_the_path": 0.77, "atoms_around_the_adatom_A": "Ru 0.00 0.00 0.00; Ta 0.76 -1.52 -1.53; Sb -0.53 2.13 -1.33; Ta -2.04 -0.55 -1.49; Ta 2.32 2.00 -1.53; Ta 3.40 -0.64 -1.50; Ta 1.31 0.58 -3.72; Sb 0.65 -4.03 -0.39"}, "saddle of the exchange": {"energy_over_the_lowest_site_eV": 0.686, "nearest_neighbours_A": "1 Ta at 2.34, 1 Ta at 2.42, 1 Sb at 2.57, 1 Ta at 2.66, 1 Ta at 2.73", "height_over_the_clean_slab's_outermost_atom_A": 0.22, "most_displaced_atom_of_the_slab": "Sb, by 1.28 Å, with its neighbours 1 Ta at 2.75, 1 Ta at 2.80, 1 Ta at 2.82, 1 Ta at 3.01, 1 Ta at 3.13 Å", "adatom's_Bader_charge_e": -1.13, "adatom's_Hirshfeld_moment_muB": 0.0, "adatom's_rough_share_of_the_motion_along_the_path": 0.73, "atoms_around_the_adatom_A": "Ru 0.00 0.00 0.00; Ta 0.38 2.20 -0.72; Ta -1.57 -1.76 -0.57; Sb 1.48 -2.04 0.49; Ta -2.36 1.08 -0.58; Ta -0.34 -0.09 -2.70; Ta 3.11 1.08 -0.59; Ta 2.52 -0.18 -2.88; Ta 0.70 -2.76 -2.72; Ta -1.26 2.55 -2.89"}, "end of the exchange": {"energy_over_the_lowest_site_eV": -1.639, "nearest_neighbours_A": "2 Ta at 2.65, 2 Ta at 2.69, 1 Sb at 2.70, 2 Ta at 2.75", "height_over_the_clean_slab's_outermost_atom_A": -0.49, "most_displaced_atom_of_the_slab": "Sb, by 2.28 Å, with its neighbours 1 Ru at 2.70, 1 Ta at 2.76, 2 Ta at 2.98 Å", "place": "in the place of the atom that it pushed out", "adatom's_Bader_charge_e": -1.34, "adatom's_Hirshfeld_moment_muB": 0.0, "atoms_around_the_adatom_A": "Ru 0.00 0.00 0.00; Ta -0.87 2.50 0.08; Ta 2.65 0.02 0.08; Ta 0.93 1.32 -2.15; Ta -0.98 -1.38 -2.09; Sb -0.90 -1.27 2.20; Ta 0.82 -2.62 0.17; Ta -2.74 -0.10 0.17; Ta 1.88 -1.40 -2.16; Ta -1.94 1.31 -2.16; Ta 1.91 2.70 0.15; Ta -2.01 -2.84 0.21"}, "other site 1": {"energy_over_the_lowest_site_eV": 0.088, "nearest_neighbours_A": "1 Ta at 2.41, 1 Ta at 2.46, 1 Sb at 2.57, 1 Ta at 2.65", "height_over_the_clean_slab's_outermost_atom_A": 1.0, "most_displaced_atom_of_the_slab": "Sb, by 0.97 Å, with its neighbours 1 Ta at 2.81, 1 Ta at 2.83, 1 Ta at 2.86, 1 Ta at 2.87, 1 Ta at 2.93, 1 Ta at 3.21 Å", "adatom's_Bader_charge_e": -0.89, "adatom's_Hirshfeld_moment_muB": 0.0, "atoms_around_the_adatom_A": "Ru 0.00 0.00 0.00; Ta -1.14 -1.64 -1.35; Ta 1.72 -1.10 -1.37; Sb 0.71 2.28 -0.96; Ta -2.02 1.06 -1.34; Ta -0.14 0.13 -3.50; Ta 3.57 1.50 -1.44"}, "other site 2": {"energy_over_the_lowest_site_eV": 0.094, "place": "0.2 Å from a threefold site", "nearest_neighbours_A": "1 Ta at 2.44, 1 Ta at 2.48, 1 Ta at 2.49", "height_over_the_clean_slab's_outermost_atom_A": 1.33, "most_displaced_atom_of_the_slab": "Sb, by 0.30 Å", "adatom's_Bader_charge_e": -0.85, "adatom's_Hirshfeld_moment_muB": 0.0, "atoms_around_the_adatom_A": "Ru 0.00 0.00 0.00; Ta 1.52 -1.12 -1.55; Ta 0.65 1.64 -1.73; Ta -1.35 -1.16 -1.74; Sb -2.24 1.58 -1.36; Ta -0.45 0.32 -3.98; Sb -0.56 -3.92 -1.30"}, "other site 3": {"energy_over_the_lowest_site_eV": 0.129, "nearest_neighbours_A": "1 Ta at 2.37, 2 Ta at 2.52", "height_over_the_clean_slab's_outermost_atom_A": 0.86, "most_displaced_atom_of_the_slab": "Sb, by 1.15 Å, with its neighbours 1 Ta at 2.77, 2 Ta at 2.81, 1 Ta at 2.95, 1 Ta at 3.01, 1 Ta at 3.22 Å", "adatom's_Bader_charge_e": -0.92, "adatom's_Hirshfeld_moment_muB": 0.0, "atoms_around_the_adatom_A": "Ru 0.00 0.00 0.00; Ta -1.49 -1.31 -1.31; Ta -1.49 1.64 -1.19; Ta 1.38 1.70 -1.25; Sb 2.23 -1.12 -0.99; Ta 0.29 0.08 -3.32; Ta 0.33 -3.70 -1.21"}, "rearranged structure": {"energy_over_the_lowest_site_eV": -0.845, "place": "beneath the surface", "nearest_neighbours_A": "1 Ta at 2.47, 1 Ta at 2.54, 1 Ta at 2.59, 1 Ta at 2.60, 1 Sb at 2.61", "height_over_the_clean_slab's_outermost_atom_A": -0.51, "most_displaced_atom_of_the_slab": "Sb, by 1.28 Å, with its neighbours 1 Ru at 2.61, 1 Ta at 2.80, 1 Ta at 2.91, 1 Ta at 2.93, 1 Ta at 3.18 Å", "adatom's_Bader_charge_e": -1.25, "adatom's_Hirshfeld_moment_muB": 0.0, "atoms_around_the_adatom_A": "Ru 0.00 0.00 0.00; Ta 2.45 -0.23 0.20; Ta 0.53 2.48 0.17; Ta 0.54 -1.51 -2.03; Ta -0.58 1.26 -2.20; Sb -1.98 -0.72 1.53; Ta -0.67 -2.94 0.14; Ta -2.23 2.11 0.12; Ta 2.25 1.22 -2.08; Ta -2.33 -1.44 -1.96; Ta 2.24 -3.00 0.14"}}, "clean_surface": {"work_function_eV": {"r²SCAN+rVV10": 4.25, "PBEsol": 4.26, "RPBE": 4.02}, "top_layer's_d_band_centre_from_the_Fermi_level_eV": {"r²SCAN+rVV10": {"Ta": 1.04}}}, "free_atom": {"moment_muB": {"r²SCAN+rVV10": 4.0, "PBEsol": 4.0, "RPBE": 4.0}}, "notes_on_the_results": {"doubts": ["The search met a structure in which the atom has gone beneath the surface, or displaced or reacted with its atoms, and which is 0.84 eV lower in r²SCAN+rVV10. So any barriers are those of a metastable adatom, and the barrier to that structure, which wasn't calculated, may be lower.", "At the lowest site an atom far from the adatom has moved by 0.7 Å, so its energy probably depends on the cell's size.", "At the saddle of the hop an atom far from the adatom has moved by 0.4 Å, so its energy probably depends on the cell's size."]}, "run_times": ["r²SCAN+rVV10 relaxation of a bulk metal in the DFT code (1 atoms): 12 s on 8 vCPUs (AMD EPYC).", "r²SCAN+rVV10 relaxation of a clean slab (64 atoms): 902 s on 16 vCPUs (AMD EPYC).", "search for sites and paths on the learned potential PET-MAD-S v1.6.0 (65 atoms): 784 s on 8 vCPUs (AMD EPYC).", "r²SCAN+rVV10 single points that steer the search in the DFT code, 16 runs (65 atoms): 222 to 1,408 s each on 16 vCPUs (AMD EPYC, Intel Xeon, Intel Xeon Platinum 8488C).", "search for sites and paths on the learned potential PET-OMat-S v1.0.0, corrected to the DFT points so far (65 atoms): 932 s on 8 vCPUs (AMD EPYC).", "search for sites and paths on the learned potential PET-OMat-S v1.0.0, corrected to the DFT points so far, 12 runs (65 atoms): 339 to 872 s each on 16 vCPUs (AMD EPYC, Intel Xeon).", "r²SCAN+rVV10 points that settle a minimum, and its search for lower states, in the DFT code, 5 runs (65 atoms): 1,481 to 5,337 s each on 16 vCPUs (AMD EPYC, Intel Xeon, Intel Xeon Platinum 8488C).", "r²SCAN+rVV10 points that settle a saddle, and its search for lower states, in the DFT code, 8 runs (65 atoms): 1,582 to 6,201 s each on 16 vCPUs (AMD EPYC, AMD EPYC 9755, Intel Xeon, Intel Xeon 6975P-C).", "r²SCAN+rVV10 single point of a clean slab, with the search for lower states, in the DFT code (64 atoms): 2,891 s on 16 vCPUs (Intel Xeon).", "r²SCAN+rVV10 states of a free atom in the DFT code (1 atoms): 40 s on 8 vCPUs (AMD EPYC).", "r²SCAN+rVV10 single points for the adatom's vibrations in the DFT code, 2 runs (65 atoms): 828 to 1,832 s each on 16 vCPUs (AMD EPYC, Intel Xeon).", "PBEsol relaxation of a bulk metal in the DFT code (1 atoms): 8 s on 8 vCPUs (AMD EPYC).", "PBEsol relaxation of a clean slab, 2 runs (64 atoms): 44 to 1,138 s each on 16 vCPUs (AMD EPYC, Intel Xeon).", "PBEsol single point of a clean slab, with the search for lower states, in the DFT code (64 atoms): 528 s on 16 vCPUs (Intel Xeon).", "PBEsol states of a free atom in the DFT code (1 atoms): 14 s on 8 vCPUs (AMD EPYC).", "PBEsol points that settle a minimum, and its search for lower states, in the DFT code, 3 runs (65 atoms): 976 to 2,024 s each on 16 vCPUs (AMD EPYC, Intel Xeon, Intel Xeon 6975P-C).", "PBEsol points that settle a saddle, and its search for lower states, in the DFT code, 2 runs (65 atoms): 1,347 to 1,372 s each on 16 vCPUs (Intel Xeon, Intel Xeon 6975P-C).", "RPBE relaxation of a bulk metal in the DFT code (1 atoms): 9 s on 8 vCPUs (AMD EPYC).", "RPBE relaxation of a clean slab, 2 runs (64 atoms): 84 to 879 s each on 16 vCPUs (Intel Xeon).", "RPBE single point of a clean slab, with the search for lower states, in the DFT code (64 atoms): 532 s on 16 vCPUs (AMD EPYC).", "RPBE states of a free atom in the DFT code (1 atoms): 16 s on 8 vCPUs (AMD EPYC).", "RPBE points that settle a minimum, and its search for lower states, in the DFT code, 3 runs (65 atoms): 1,246 to 2,494 s each on 16 vCPUs (AMD EPYC 9755, Intel Xeon).", "RPBE points that settle a saddle, and its search for lower states, in the DFT code, 2 runs (65 atoms): 1,046 to 1,396 s each on 16 vCPUs (AMD EPYC, Intel Xeon).", "r²SCAN+rVV10 single points that steer the search in the DFT code (65 atoms): 16 s on one H100.", "r²SCAN+rVV10 points that settle a saddle, and its search for lower states, in the DFT code (65 atoms): 85 s on one H100.", "r²SCAN+rVV10 points that settle a minimum, and its search for lower states, in the DFT code (65 atoms): 74 s on one H100.", "PBEsol points that settle a saddle, and its search for lower states, in the DFT code (65 atoms): 64 s on one H100.", "PBEsol points that settle a minimum, and its search for lower states, in the DFT code (65 atoms): 43 s on one H100.", "RPBE points that settle a saddle, and its search for lower states, in the DFT code (65 atoms): 63 s on one H100.", "RPBE points that settle a minimum, and its search for lower states, in the DFT code (65 atoms): 70 s on one H100.", "r²SCAN+rVV10 relaxation of a clean slab (64 atoms): 22 s on one H100.", "r²SCAN+rVV10 single point of a clean slab, with the search for lower states, in the DFT code (64 atoms): 53 s on one H100.", "PBEsol relaxation of a clean slab (64 atoms): 17 s on one H100.", "PBEsol single point of a clean slab, with the search for lower states, in the DFT code (64 atoms): 25 s on one H100.", "RPBE relaxation of a clean slab (64 atoms): 17 s on one H100.", "RPBE single point of a clean slab, with the search for lower states, in the DFT code (64 atoms): 32 s on one H100."]}